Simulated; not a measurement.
{"material": "amorphous SiO₂/largely crystalline HfO₂ with an oxide layer of 50% Sc and 50% Tc", "family": "dipole layers between amorphous silica and largely crystalline hafnia", "design": {"dopant": "Sc", "codopant": "Tc", "share": 50}, "added_cations_1e14_per_cm2": {"Sc": 3.63, "Tc": 3.63}, "method": "Learned potentials made this structure. NEP89 quenched the two films, and PET-MAD relaxed them, and then, with every mass set to 25 u, melted the middle of the stack at 5000 K, held it at 3200 K for 4.5 ps, cooled it to 1400 K in 9 ps and then to 100 K, and relaxed it. r²SCAN at 500 eV (PAW, Γ point, dipole correction) then relaxed it for up to 12 steps, towards 0.12 eV/Å. Atoms tagged 0 stayed where the potentials put them, and those tagged 2 moved as one body. The undoped stacks' and crystalline oxides' values were calculated beforehand in the DFT code, with the same PAW files. A threshold shift is the vacuum step of a blank, which is the same stack with a layer of HfO₂, less this stack's. In trials with Tc alone, no chain of bonds joined the silica to the hafnia in 8 of 11 cells. The shift of such a cell is that of two separate faces with the oxide between them, and not of a bonded gate stack.", "check_against_measurements": "This method missed its check: for six elements, differences between mean shifts were 0.32 V off, where 0.25 was allowed and predicting no change gives 0.44. That supports a large change's direction, and not its size. The other quantities are unchecked. Measured with Sc alone, in other stacks: −0.05 V for a whole film of its oxide, with fixed charge taken out (Adachi et al., ECS Transactions 11(4), 157, 2007). No measured shift was compared for Tc.", "limits": "There is no silicon channel, gate metal or fixed charge, and the layer was put at the interface by hand. The potentials have no explicit long-range electrostatics. PET-MAD's energies favour large dipoles more than r²SCAN's do, so it probably exaggerates differences between layers. The slab's free faces can set its gap. The melt's height is fixed by an assumed volume for each oxide, which the added thickness mostly repeats.", "note": "This is one small glass. Its step scatters from glass to glass by 0.6 to 1.2 V, depending on the layer, so only the mean of many is a prediction. A state's shares are as the DFT code divides it among the atoms, and another division would give other shares.", "zero_of_the_shifts": "The blank only adds HfO₂ to HfO₂, which should shift nothing, yet its vacuum step lies 0.26 ± 0.05 V from that of the stack with no layer, for an unknown cause. So the zero of these shifts is unsure by about that much, and those from the blank were mostly more negative than the measured ones. This layer's mean shift is negative from the blank and positive from the stack with no layer, so the calculation doesn't show which way it moves a threshold.", "threshold_shift_of_all_cells_V": {"mean": -0.241, "standard_error": 0.084, "cells": 105, "mean_from_the_stack_with_no_layer": 0.039}, "r2SCAN": {"vacuum_step_hafnia_less_silica_eV": -1.498, "slab_gap_eV": 0.949, "highest_filled_state_shares": {"O": 0.95, "Si": 0.0, "Hf": 0.02, "Tc": 0.0, "Sc": 0.02}, "lowest_empty_state_shares": {"O": 0.47, "Si": 0.0, "Hf": 0.04, "Tc": 0.49, "Sc": 0.0}, "threshold_shift_V": -0.046, "largest_force_left_eV_per_angstrom": 0.119, "dopants": {"Sc": {"effective_coordination_number": 5.38, "oxygen_bond_angstrom": 2.103, "share_of_its_oxygens_on_Si": 0.06, "share_of_its_oxygens_on_Hf": 0.53}, "Tc": {"effective_coordination_number": 4.35, "oxygen_bond_angstrom": 1.753, "share_of_its_oxygens_on_Si": 0.05, "share_of_its_oxygens_on_Hf": 0.42}}, "Si_O_Si_bridges": 47, "oxygens_on_one_Si": 2, "O_O_bonds": 0}, "structure_from_the_learned_potentials": {"cell_angstrom": [10.5, 10.5, 31.0], "elements": "O Si Si Si O O O Si O O O O O O O Si O O Si Si O O Si O O Si O O Si O Si O Si O Si O O O Si O O O O O Si Si O O O Si O O O O Si O O Si O O O O O Si O Si O Si Si Si O O O O O Hf O Hf O O Hf Hf Hf Hf Hf O O O Hf O O O O Hf O Hf O O O O O O O O O O O O O Hf O Hf Hf O Hf Hf O O O O Hf Hf O O O Hf O O Hf O Hf Hf Hf O O O Hf O O O O Hf O O O Tc O O O Sc O O Tc O O O O O O O Sc O Sc Tc O O O Tc O O O Sc", "tags": "1110101001101010110001001000111010000111111011110110101010000101001110101111211111112121212222212212122212221221222111112111222111222211221221211111111111111111111111111111", "positions_angstrom": [[10.398, 7.547, 13.261], [6.424, 9.724, 10.608], [1.253, 7.145, 12.45], [6.634, 8.382, 7.73], [7.04, 3.533, 11.622], [3.826, 2.789, 9.045], [7.598, 0.236, 11.098], [9.465, 2.589, 8.498], [0.504, 2.255, 8.034], [7.694, 7.01, 13.284], [1.06, 7.521, 10.864], [0.215, 10.23, 7.991], [6.328, 8.567, 11.693], [9.564, 5.928, 6.31], [5.006, 0.013, 10.708], [0.152, 10.073, 6.356], [0.37, 3.105, 12.0], [6.332, 3.644, 14.247], [8.408, 1.641, 6.061], [4.251, 2.934, 7.505], [5.741, 6.997, 7.732], [5.532, 1.586, 12.78], [5.97, 5.375, 7.653], [7.142, 5.053, 6.589], [6.144, 6.044, 11.431], [5.689, 0.572, 6.323], [8.088, 7.968, 7.187], [10.138, 7.206, 8.621], [0.027, 1.8, 11.104], [1.425, 5.522, 12.568], [6.127, 4.592, 10.745], [8.391, 1.663, 7.696], [3.457, 3.118, 10.564], [6.766, 9.087, 9.172], [2.854, 0.858, 6.369], [1.548, 0.157, 5.696], [4.211, 0.313, 5.653], [1.177, 1.047, 10.211], [10.195, 6.928, 10.203], [4.007, 2.579, 15.036], [4.632, 4.08, 11.062], [8.548, 9.426, 13.183], [2.122, 4.023, 10.47], [4.683, 4.481, 7.206], [8.92, 7.91, 12.712], [3.753, 8.504, 13.8], [5.026, 7.469, 13.554], [9.372, 2.293, 10.068], [3.076, 2.492, 6.444], [6.696, 2.684, 13.023], [10.274, 5.316, 10.533], [6.43, 4.784, 9.088], [8.994, 7.642, 11.067], [9.149, 4.119, 8.101], [6.257, 7.207, 12.532], [2.651, 0.53, 7.979], [2.532, 7.914, 12.935], [9.586, 7.378, 7.087], [9.504, 0.503, 5.662], [8.792, 3.213, 5.662], [6.974, 1.133, 5.472], [3.323, 1.806, 11.536], [6.045, 9.573, 6.817], [4.406, 0.691, 12.077], [5.433, 1.809, 7.36], [8.686, 4.574, 6.607], [10.01, 0.668, 12.094], [8.474, 0.362, 12.46], [0.906, 4.517, 11.408], [1.196, 0.878, 8.613], [7.956, 1.616, 13.394], [10.424, 8.464, 6.19], [8.007, 9.808, 16.637], [5.108, 2.789, 21.898], [1.48, 10.484, 21.728], [10.394, 4.149, 21.321], [10.253, 1.298, 23.713], [3.308, 3.721, 21.446], [5.087, 7.971, 21.947], [8.421, 2.644, 21.856], [5.126, 1.325, 19.488], [8.51, 1.416, 20.113], [10.25, 9.274, 21.419], [6.683, 9.358, 21.371], [6.753, 5.077, 25.101], [1.542, 2.682, 21.876], [5.004, 9.029, 25.466], [4.835, 0.079, 18.024], [5.004, 7.661, 23.995], [4.471, 5.844, 18.764], [3.248, 3.826, 23.515], [6.753, 6.544, 23.707], [10.256, 3.826, 23.518], [10.252, 5.075, 25.104], [3.251, 1.297, 23.71], [8.619, 6.649, 19.928], [5.0, 3.779, 25.466], [1.505, 9.025, 25.467], [6.752, 5.698, 20.145], [10.252, 6.545, 23.711], [10.228, 0.091, 19.832], [1.505, 3.778, 25.478], [1.502, 0.968, 25.528], [8.503, 0.972, 25.527], [1.419, 7.891, 21.768], [8.499, 6.223, 25.525], [6.76, 3.824, 23.518], [5.004, 0.97, 25.52], [3.368, 8.306, 15.356], [5.003, 2.411, 23.994], [6.76, 9.074, 23.512], [1.459, 1.3, 20.149], [1.502, 7.66, 23.992], [1.502, 6.222, 25.525], [8.503, 7.662, 23.993], [1.514, 6.833, 19.783], [1.567, 2.829, 15.593], [8.457, 7.907, 21.648], [10.271, 2.651, 20.039], [6.92, 0.037, 19.62], [10.253, 10.322, 25.098], [3.212, 9.285, 21.369], [1.936, 5.094, 20.912], [9.563, 6.009, 15.644], [3.254, 6.546, 23.711], [6.755, 10.325, 25.097], [10.255, 9.074, 23.511], [8.91, 1.12, 18.08], [6.857, 3.972, 21.4], [8.611, 5.111, 21.523], [1.502, 2.413, 24.002], [8.505, 2.415, 24.0], [3.252, 10.322, 25.097], [8.508, 3.78, 25.476], [2.335, 7.2, 17.944], [10.349, 5.624, 19.877], [3.252, 5.074, 25.102], [6.756, 1.296, 23.707], [8.219, 8.146, 18.567], [5.004, 6.222, 25.528], [8.506, 9.028, 25.468], [9.616, 9.597, 18.038], [3.252, 9.074, 23.51], [6.075, 8.065, 19.787], [4.892, 10.498, 21.167], [5.213, 3.22, 15.986], [10.351, 0.812, 15.553], [3.307, 2.292, 19.982], [2.752, 0.442, 15.993], [3.856, 6.714, 16.636], [4.745, 2.846, 17.646], [3.974, 10.017, 13.149], [5.058, 6.589, 20.165], [2.644, 10.114, 19.528], [6.543, 2.013, 16.153], [8.466, 10.454, 21.616], [9.068, 3.294, 16.186], [10.414, 8.115, 19.684], [6.777, 2.631, 19.816], [4.921, 8.082, 17.359], [3.012, 9.366, 17.557], [1.302, 1.731, 18.023], [8.346, 1.24, 16.166], [1.325, 1.345, 16.329], [8.476, 5.348, 18.12], [4.973, 4.988, 16.093], [0.922, 9.591, 17.313], [9.555, 4.829, 16.838], [0.622, 4.719, 17.473], [4.763, 5.304, 21.444], [3.418, 7.579, 20.242], [6.466, 9.204, 17.898]]}, "structure_after_r2SCAN": {"cell_angstrom": [10.5, 10.5, 31.0], "elements": "O Si Si Si O O O Si O O O O O O O Si O O Si Si O O Si O O Si O O Si O Si O Si O Si O O O Si O O O O O Si Si O O O Si O O O O Si O O Si O O O O O Si O Si O Si Si Si O O O O O Hf O Hf O O Hf Hf Hf Hf Hf O O O Hf O O O O Hf O Hf O O O O O O O O O O O O O Hf O Hf Hf O Hf Hf O O O O Hf Hf O O O Hf O O Hf O Hf Hf Hf O O O Hf O O O O Hf O O O Tc O O O Sc O O Tc O O O O O O O Sc O Sc Tc O O O Tc O O O Sc", "tags": "1110101001101010110001001000111010000111111011110110101010000101001110101111211111112121212222212212122212221221222111112111222111222211221221211111111111111111111111111111", "positions_angstrom": [[10.57, 7.739, 13.159], [6.496, 9.787, 10.579], [1.384, 7.218, 12.356], [6.634, 8.382, 7.73], [7.124, 3.534, 11.434], [3.826, 2.789, 9.045], [7.719, 0.246, 11.049], [9.465, 2.589, 8.498], [0.504, 2.255, 8.034], [7.818, 7.09, 13.245], [1.152, 7.516, 10.766], [0.215, 10.23, 7.991], [6.34, 8.639, 11.674], [9.564, 5.928, 6.31], [5.155, 0.197, 10.623], [0.152, 10.073, 6.356], [0.437, 3.144, 11.998], [6.695, 3.875, 14.007], [8.408, 1.641, 6.061], [4.251, 2.934, 7.505], [5.741, 6.997, 7.732], [5.644, 1.718, 12.763], [5.97, 5.375, 7.653], [7.142, 5.053, 6.589], [6.249, 6.08, 11.441], [5.689, 0.572, 6.323], [8.088, 7.968, 7.187], [10.138, 7.206, 8.621], [0.11, 1.842, 11.092], [1.466, 5.594, 12.56], [6.164, 4.648, 10.712], [8.391, 1.663, 7.696], [3.488, 3.219, 10.541], [6.766, 9.087, 9.172], [2.854, 0.858, 6.369], [1.548, 0.157, 5.696], [4.211, 0.313, 5.653], [1.255, 1.089, 10.202], [10.239, 6.953, 10.19], [4.408, 3.141, 15.021], [4.659, 4.186, 11.045], [8.611, 9.488, 13.17], [2.149, 4.114, 10.449], [4.683, 4.481, 7.206], [9.046, 7.997, 12.684], [3.887, 8.641, 13.608], [5.154, 7.543, 13.569], [9.424, 2.307, 10.078], [3.076, 2.492, 6.444], [6.865, 2.773, 12.873], [10.276, 5.354, 10.571], [6.43, 4.784, 9.088], [9.077, 7.731, 11.046], [9.149, 4.119, 8.101], [6.375, 7.27, 12.51], [2.651, 0.53, 7.979], [2.729, 7.937, 12.747], [9.586, 7.378, 7.087], [9.504, 0.503, 5.662], [8.792, 3.213, 5.662], [6.974, 1.133, 5.472], [3.394, 1.923, 11.534], [6.045, 9.573, 6.817], [4.533, 0.848, 11.987], [5.433, 1.809, 7.36], [8.686, 4.574, 6.607], [10.132, 0.674, 12.064], [8.593, 0.39, 12.4], [0.94, 4.573, 11.415], [1.196, 0.878, 8.613], [8.108, 1.702, 13.283], [10.424, 8.464, 6.19], [8.538, 10.335, 16.15], [5.762, 3.341, 21.362], [2.093, 11.039, 21.234], [11.038, 4.65, 20.806], [10.904, 1.848, 23.198], [3.927, 4.219, 20.936], [5.803, 8.459, 21.439], [9.109, 3.217, 21.342], [5.776, 1.876, 19.001], [9.148, 1.966, 19.582], [10.856, 9.817, 20.912], [7.336, 9.899, 20.856], [7.404, 5.627, 24.587], [2.157, 3.219, 21.366], [5.656, 9.579, 24.952], [5.37, 0.595, 17.602], [5.656, 8.211, 23.481], [5.086, 6.38, 18.332], [3.9, 4.376, 23.001], [7.404, 7.094, 23.192], [10.908, 4.376, 23.004], [10.904, 5.625, 24.59], [3.902, 1.847, 23.196], [9.298, 7.162, 19.432], [5.651, 4.329, 24.952], [2.157, 9.575, 24.953], [7.378, 6.312, 19.719], [10.903, 7.095, 23.197], [10.826, 0.597, 19.311], [2.156, 4.328, 24.964], [2.153, 1.518, 25.014], [9.154, 1.522, 25.012], [2.05, 8.44, 21.272], [9.15, 6.773, 25.011], [7.411, 4.374, 23.004], [5.655, 1.52, 25.006], [3.486, 8.621, 15.153], [5.655, 2.961, 23.48], [7.412, 9.624, 22.998], [2.062, 1.803, 19.599], [2.154, 8.21, 23.478], [2.153, 6.772, 25.011], [9.155, 8.212, 23.479], [2.121, 7.365, 19.359], [1.949, 3.206, 14.969], [9.077, 8.454, 21.142], [10.915, 3.169, 19.501], [7.546, 0.579, 19.111], [10.904, 10.872, 24.584], [3.808, 9.861, 20.863], [2.581, 5.618, 20.448], [9.747, 6.631, 15.333], [3.906, 7.096, 23.196], [7.406, 10.875, 24.583], [10.906, 9.624, 22.997], [9.513, 1.659, 17.564], [7.526, 4.519, 20.899], [9.28, 5.664, 21.013], [2.153, 2.963, 23.488], [9.156, 2.965, 23.485], [3.903, 10.872, 24.583], [9.159, 4.33, 24.962], [2.945, 7.715, 17.576], [11.017, 6.106, 19.332], [3.903, 5.624, 24.588], [7.408, 1.846, 23.193], [8.772, 8.642, 18.09], [5.656, 6.772, 25.014], [9.158, 9.578, 24.954], [10.145, 10.121, 17.524], [3.903, 9.624, 22.996], [6.607, 8.627, 19.244], [5.52, 10.998, 20.681], [5.752, 3.709, 15.813], [10.795, 1.198, 15.09], [3.91, 2.718, 19.548], [3.224, 0.841, 15.402], [4.459, 7.149, 16.275], [5.359, 3.461, 17.529], [4.102, 10.117, 12.957], [5.683, 7.154, 19.738], [3.173, 10.527, 19.044], [6.992, 2.409, 16.008], [9.095, 11.011, 21.117], [9.465, 3.841, 15.593], [10.988, 8.609, 19.213], [7.463, 3.2, 19.335], [5.505, 8.627, 16.75], [3.517, 9.827, 17.041], [1.944, 2.203, 17.473], [8.832, 1.759, 15.672], [1.813, 1.752, 15.783], [9.016, 5.671, 17.789], [5.707, 5.474, 15.828], [1.453, 10.103, 16.835], [9.963, 5.323, 16.355], [1.1, 5.238, 16.761], [5.371, 5.853, 20.976], [4.048, 8.072, 19.824], [6.998, 9.757, 17.362]]}, "run_times": ["melt and quench of 2 cells with the learned potential PET-MAD, 64 runs (172 atoms): 2,296 to 7,483 s each on 4 vCPUs (AMD EPYC, Intel Xeon).", "r²SCAN relaxation, 128 runs (172 atoms): 174 to 1,281 s each on 16 vCPUs (AMD EPYC, Intel Xeon).", "HSE06 single point, 4 runs (172 atoms): 741 to 2,002 s each on 16 vCPUs (AMD EPYC, Intel Xeon)."]}